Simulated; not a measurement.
{"formula": "AgNb(PO4)2", "space_group": "C2/m", "property": "point defect", "of": {"defect": "W on Nb's site"}, "method": {"name": "DD-RSH-CAM supercell at one k-point, with the atoms held where r²SCAN left them after a search in PBEsol, and corrected for its size", "program": "VASP 6.6.1, with our DFT code for the band gap and the permittivities, and pydefect 0.10.1 for the correction", "known_error": "Seventeen donors' levels were 0.19 eV from measured ones on average, but the six deeper than 0.1 eV were 0.4 off and the worst 1.7."}, "notes": ["Charges from +2 to −1 were calculated, in a supercell of 48 atoms whose images lie 9.6 Å apart. There, at one mean-value k-point, away from Γ, VASP relaxed 15 defect structures with PBEsol, and then, with r²SCAN, the best at each charge that the defect held. A relaxation stops, often at its first step in the second functional, once it is predicted to gain under 4 meV more in the first or 8 meV in the second, and that gain is counted. One that runs out of steps may have up to 50 meV left. The size correction (after Kumagai and Oba) uses a static permittivity of 7.0 to 11.9 by axis.", "Where W has a partly filled d or f shell, its levels are less sure, since its structures and spins come from semilocal functionals, and a hybrid too can misplace such a shell.", "Each charge's spin was chosen at a k-point that splits degenerate levels, and in PBEsol unless another came close there, so a higher one may be the true one. Only the nearest neighbours are listed, so longer bonds may be left out.", "Spin–orbit coupling is left out, though it is strong in the 5d shell of W, so any level or spin that involves that shell is less sure.", "The remaining notes are on the crystal's structure and ground state.", "r²SCAN puts Cu's and Ag's filled d levels too high, so such a compound's gap is typically 0.8 to 1.5 eV too narrow, and can close."], "caution": "Some of these results are doubtful; see the notes after them.", "structure": {"cell": {"a": 8.635, "b": 5.275, "c": 8.038, "beta": 98.95}, "sites": [["Ag", "2a", 0, 0, 0], ["Nb", "2c", 0, 0, 0.5], ["P", "4i", 0.3177, 0, 0.2892], ["O", "4i", 0.1997, 0, 0.4176], ["O", "4i", 0.2401, 0, 0.1112], ["O", "8j", 0.076, 0.2647, 0.6672]], "relaxed_in": "r²SCAN", "starting_structure": "a calculated one from the Alexandria database"}, "values": {"host_band_gap_eV": 4.97, "stable_charges": [1, 0, -1], "transition_levels": [{"charges": "+1/0", "above_valence_band_eV": 2.22, "below_conduction_band_eV": 2.75}, {"charges": "0/-1", "above_valence_band_eV": 3.67, "below_conduction_band_eV": 1.3}]}, "ground_state": {"method": "r²SCAN", "program": "our DFT code", "energy_above_hull_meV_per_atom": 16, "magnetic_order": "none"}, "notes_on_the_results": {"notes": ["VASP then ran DD-RSH-CAM on three of the defect's structures and on the perfect cell, with the atoms held. Those are the states that were stable in r²SCAN or might become so, with any other spin that lay lowest in PBEsol but that neither of the two could hold, and the hybrid hasn't tested any other charge. The valence-band top is the perfect cell's highest level, moved by r²SCAN's step from its k-point to the true top, and the gap of 5.0 eV is DD-RSH-CAM's by our DFT code. DD-RSH-CAM's share of exact exchange falls from 100% at short range to 30% at long range, which is the inverse of the crystal's electronic permittivity, and is half way between at 0.4 Å. Where a band edge is made of d levels whose shell isn't full, DD-RSH-CAM's gap can be far too wide: by 1 to 3 eV in the monoxides from MnO to NiO (Liu et al., 2020, J. Phys.: Condens. Matter 32, 015502). In our tests it is 0.7 eV too wide in TiO₂, whose shell is empty, and in LiCoO₂, whose cobalt has no moment, it is 6.5 eV where HSE06 gives 4.2.", "As the Fermi level rises through the gap, the defect's charge goes from +1 to 0, then −1. (+1/0) lies 2.22 eV above the valence-band top and 2.75 eV below the conduction-band bottom. (0/−1) lies 3.67 eV above the valence-band top and 1.30 eV below the conduction-band bottom.", "Counting from the valence-band top, the study from r²SCAN's energies, in HSE06's gap of 3.0 eV, has (+1/0) at 1.77 eV; (0/−1) at 2.67 eV. That puts (+1/0) 1.22 eV and (0/−1) 0.33 eV below HSE06's conduction-band bottom.", "At a charge of +1, it has 6 O at 1.88 to 1.91 Å, where Nb had 6 O at 1.94 to 1.98 Å. At a charge of 0, with one unpaired electron and 91% of the atoms' spin on one W, it has 6 O at 1.95 Å, where Nb had 6 O at 1.94 to 1.98 Å. At a charge of −1, with two unpaired electrons and 92% of the atoms' spin on one W, it has 6 O at 1.98 to 2.01 Å, where Nb had 6 O at 1.94 to 1.98 Å.", "At a charge of −1, DD-RSH-CAM leaves a force of 1.6 eV/Å, net of any in the perfect cell, on an atom, so that state might gain up to some tenths of an eV by relaxing.", "In the study in r²SCAN, the last electron at a charge of −1 is bound hardly more deeply, if at all, than one that traps itself in the perfect crystal, which gains 0.43 eV with its self-interaction avoided. So it may belong or pass to the host, and that charge may not be stable."]}, "run_times": {"this_property": ["Our DFT code, r²SCAN DFPT permittivity and Born charges with their ground state (12 atoms, 96 k-points, further k-points of its own for the field's response): 17 s on 16 vCPUs (AMD EPYC).", "Our DFT code, RPA@r²SCAN dielectric matrix at one q-point with its ground state (12 atoms, 3 k-points, 754 empty bands, 150 eV screening cutoff): 13 s on 16 vCPUs (Intel Xeon).", "Our DFT code, DD-RSH-CAM single point (12 atoms, 63 k-points): 71 s on 16 vCPUs (Intel Xeon).", "Our DFT code, DD-RSH-CAM's screened stand-in single point with band energies (12 atoms, 63 k-points, bands at 5 k-points): 1.8 min on 16 vCPUs (Intel Xeon).", "Our DFT code, r²SCAN single point (12 atoms, 63 k-points): 8 s on 4 vCPUs (Intel Xeon).", "Our DFT code, HSE06 single point with band energies (12 atoms, 63 k-points, bands at 5 k-points): 1.8 min on 16 vCPUs (Intel Xeon).", "Our DFT code, r²SCAN single point with band energies (12 atoms, 108 k-points, bands at 4 k-points): 8 s on 4 vCPUs (Intel Xeon).", "Our DFT code, r²SCAN DFPT Γ-point phonons, permittivity and Born charges with their ground state (12 atoms, 96 k-points, further k-points of its own for the field's response): 28 s on 16 vCPUs (AMD EPYC).", "pydefect, finite-size charge corrections, 16 runs: 2 to 3 s each on 4 vCPUs, summing to 34 s.", "Its runs, timed or not, include those on the perfect crystal, and the semilocal search for the defect's structures."]}}